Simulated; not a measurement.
{"formula": "C7H7BrSe", "space_group": "Pna2_1", "property": "refractive index and optical absorption", "method": {"name": "r²SCAN+rVV10 by independent particles, moved to HSE06's gap, without excitons, local fields, phonons or spin–orbit coupling", "program": "dft", "known_error": "In our tests on three crystals of molecules or rare-gas atoms the refractive index was 6 to 9% too high, partly because their relaxed cells are denser than the measured ones."}, "notes": ["Local fields, which are strong in a molecule or a molecular ion, would lower the index most along its bonds, and can halve the birefringence.", "The onsets rest on HSE06's gap, which is too narrow in such crystals, and leave out excitons, which lower a real edge and so take back much of that error, or reverse it. In our two tests, that gap lay 0.3 and 0.4 eV above the measured edge of absorption.", "The remaining notes are on the crystal's structure and ground state.", "In a crystal of molecules, the gap in r²SCAN+rVV10 was typically 35 to 45% narrower than by G₀W₀ in our tests."], "values": {"refractive_index_at_long_wavelengths": 1.87, "electronic_permittivity": 3.5, "refractive_index_at_589_nm": 1.93, "refractive_index_at_589_nm_by_polarisation": {"along a": 1.92, "along b": 1.7, "along c": 2.15}, "birefringence_at_long_wavelengths": 0.392, "birefringence_at_589_nm": 0.452, "abbe_number": 19, "onset_of_direct_absorption_at_1_per_μm_eV": 4.13, "onset_above_band_gap_eV": 0.18, "onset_of_direct_absorption_at_10_per_μm_eV": 4.23, "direct_absorption_at_589_nm_per_μm": 0, "efficiency_of_an_ideal_solar_cell_0.5_μm_thick_by_direct_absorption_percent": 0.0}, "structure": {"cell": {"a": 5.754, "b": 6.952, "c": 18.638}, "sites": [["C", "4a", 0.0321, 0.063, 0], ["C", "4a", 0.0634, 0.9159, 0.432], ["C", "4a", 0.057, 0.0218, 0.8712], ["C", "4a", 0.1281, 0.4155, 0.447], ["C", "4a", 0.1518, 0.9593, 0.7184], ["C", "4a", 0.2247, 0.4372, 0.379], ["C", "4a", 0.25, 0.9792, 0.0066], ["H", "4a", 0.041, 0.6506, 0.953], ["H", "4a", 0.0625, 0.8865, 0.5466], ["H", "4a", 0.0909, 0.9875, 0.6642], ["H", "4a", 0.1269, 0.3861, 0.3332], ["H", "4a", 0.1764, 0.8055, 0.7267], ["H", "4a", 0.1887, 0.5393, 0.2285], ["H", "4a", 0.2326, 0.849, 0.4266], ["Se", "4a", 0.0909, 0.9412, 0.2807], ["Br", "4a", 0.1094, 0.4545, 0.5986]], "relaxed_in": "r²SCAN+rVV10", "starting_structure": "a measured one from the Crystallography Open Database"}, "ground_state": {"method": "r²SCAN+rVV10", "program": "dft", "energy_above_hull_meV_per_atom": 165, "magnetic_order": "none"}, "notes_on_the_results": {"notes": ["Every transition is moved up by 0.74 eV, which makes the least direct gap 3.95 eV, as in HSE06. That is also its band gap.", "The transition across r²SCAN+rVV10's least direct gap, at Γ, is forbidden or nearly so: its Kane energy 2|p|²/m is under 0.01 eV. The first transition at that point whose mean Kane energy is 1 eV or more lies 0.53 eV higher.", "Some polarisation reaches 1 per μm at 4.00 eV, and at 4.20 eV all of them do, a spread of 0.21 eV. By axis, it is first reached at 4.20 eV along a, 4.00 eV along b and 4.16 eV along c.", "Up to 11 eV, the mean ε₂, smoothed by 0.1 eV, has 5 peaks, of which the lowest in energy and the most prominent are 5.6 at 4.5 eV, 5.7 at 6.2 eV, 3.6 at 8.5 eV and 4.0 at 9.5 eV."]}, "run_times": {"this_property": ["HSE06 single point with band energies (64 atoms, 8 k-points, bands at 6 k-points): 22 s on 32 vCPUs (AMD EPYC).", "r²SCAN+rVV10 single point with independent-particle optics (64 atoms, 24 k-points, 12-point k-mesh for the optics, 286 bands, k·p interpolation between the k-points): 88 s on 16 vCPUs (Intel Xeon).", "r²SCAN+rVV10 single point with independent-particle optics (64 atoms, 24 k-points, 1 k-point for the optics, 94 empty bands): 49 s on 16 vCPUs (Intel Xeon).", "Together these used 48 vCPU-minutes."]}}